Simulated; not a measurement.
{"property": "segregation of a dopant, solute or vacancy to a planar fault", "host": "Rh", "host_structure": "fcc", "fault": "intrinsic stacking fault on (1 1 1)", "guest": "Nb on a site of Rh", "series": ["Guests on sites of Rh at the intrinsic stacking fault on (1 1 1) in fcc Rh"], "definition": "A segregation energy is that of the cell with the guest at a site, less that with it at the reference, 12.1 Å from the fault's middle. A negative one means that the fault binds the guest.", "method": "r²SCAN, with plane waves and PAW, in a fixed periodic cell of 132 sites, in which the faults lie 24 Å apart and the guest 9.3 Å from its images. The learned potential PET-MAD, which knows no charge, relaxed 15 starts, with the guest or its neighbours pushed off each site. r²SCAN relaxed every atom, from each ideal site, keeping each start's symmetry. The plane waves faded out smoothly about a cutoff of 450 eV, with Gaussian smearing of 0.2 eV, and energies are taken to zero width. It was relaxed on 4×4×1 k-points, and its energy is on 7×7×2. The DFT code's search for lower electronic states ran on each final structure, on the coarser mesh, and included magnetic ones. PBEsol and RPBE repeated the main sites as single points on r²SCAN's structures, at 360 and 360 eV. The structures were scaled by 0.995 for PBEsol and 1.014 for RPBE, which brings the pure host to that functional's own volume. There is no spin–orbit coupling, and no vibration or temperature. Neighbours are listed out to 3.28 Å, or to 1.22 times the nearest one's distance if that is more.", "known_errors": "No segregation energy has been checked directly. The changes that they imply in an intrinsic fault's energy missed their check against four measured alloys of Cu and Ag, with 5 to 10% of solute: all fell, as measured, but the median error was 75% (8 mJ/m²), and the three of Cu fell too far. Wider or longer cells, or denser k-meshes, moved the energies of ten substitutional solutes in nonmagnetic elemental metals by 0.005 eV (5%) on average, and at most by 0.02. Larger cells weren't tried in compounds. A search with three times the starts and no symmetry changed one of 13 cases drawn at random, none of them an interstitial, by over 0.01 eV. That was Ni in TiN, by 0.06, which can leave its site in several directions. A metal's expansion is an estimate, corrected by the finer mesh's stress and a guessed stiffness, and can differ by 0.05 Å from its relaxed structure's.", "segregation_energy_on_the_site_nearest_the_fault's_middle_eV": {"r2SCAN": -0.191, "PBEsol": -0.19, "RPBE": -0.165}, "agreement": "The methods agree on the sign. They span 0.026, or 14% of their mean size.", "sites": [{"height_ang": -1.11, "segregation_energy_eV": {"r2SCAN": -0.191, "PBEsol": -0.19, "RPBE": -0.165}, "r2SCAN": {"without_the_guest": {"stacking": "hexagonal", "neighbours_ang": "9 Rh at 2.687, 3 Rh at 2.702", "bader_charge_e": -0.01}, "neighbours_ang": "3 Rh at 2.675, 6 Rh at 2.692, 3 Rh at 2.705", "move_off_the_site_ang": 0.04, "bader_charge_e": 1.5, "segregation_on_the_coarser_mesh_eV": -0.27}}, {"height_ang": -3.3, "segregation_energy_eV": {"r2SCAN": -0.149, "PBEsol": -0.132, "RPBE": -0.121}, "r2SCAN": {"without_the_guest": {"stacking": "cubic", "neighbours_ang": "6 Rh at 2.684, 6 Rh at 2.688", "bader_charge_e": 0.01}, "neighbours_ang": "3 Rh at 2.672, 6 Rh at 2.680, 3 Rh at 2.719", "move_off_the_site_ang": 0.04, "bader_charge_e": 1.51, "segregation_on_the_coarser_mesh_eV": -0.18}}, {"height_ang": -5.49, "segregation_energy_eV": {"r2SCAN": 0.024}, "r2SCAN": {"without_the_guest": {"stacking": "cubic", "neighbours_ang": "3 Rh at 2.683, 9 Rh at 2.688", "bader_charge_e": 0.0}, "neighbours_ang": "6 Rh at 2.683, 6 Rh at 2.690", "move_off_the_site_ang": 0.0, "bader_charge_e": 1.51, "segregation_on_the_coarser_mesh_eV": 0.02}}, {"height_ang": -9.88, "segregation_energy_eV": {"r2SCAN": 0.002}, "r2SCAN": {"without_the_guest": {"stacking": "cubic", "neighbours_ang": "12 Rh at 2.688", "bader_charge_e": 0.0}, "neighbours_ang": "6 Rh at 2.682, 6 Rh at 2.692", "move_off_the_site_ang": 0.0, "bader_charge_e": 1.51, "segregation_on_the_coarser_mesh_eV": 0.001}}, {"height_ang": 12.07, "role": "the reference", "stands_at_eV": 0.0, "r2SCAN": {"without_the_guest": {"stacking": "cubic", "neighbours_ang": "12 Rh at 2.688", "bader_charge_e": 0.0}, "neighbours_ang": "6 Rh at 2.683, 6 Rh at 2.691", "move_off_the_site_ang": 0.0, "bader_charge_e": 1.51}}], "change_in_the_fault's_energy_for_each_percent_of_those_sites_mJ_per_m2": {"about": "It's an estimate for dilute guests spread at random, with no segregation. One part sums the energies on the 6 atomic planes of Rh nearest the fault, and is uncertain by about 0.8, from the reference alone. The other is from the fault's own stress, as each per cent changes the lattice by +0.083%, taken as alike along all axes.", "r2SCAN": -17.5, "its_parts": {"from_the_sites": -16.2, "from_the_lattice": -1.3}}, "relaxation_volume_at_the_reference_from_the_cell's_pressure_r2SCAN_ang3": 3.4, "clean_fault_r2SCAN": {"energy_mJ_per_m2": 248, "expansion_along_the_normal_ang": 0.0, "volume_for_each_site_ang3": 13.73}, "perfect_crystal_r2SCAN": {"space_group": "Fm-3m (225)", "unstrained_cell_to_which_the_indices_refer": {"a_ang": 3.801, "b_ang": 3.801, "c_ang": 3.801, "alpha": 90.0, "beta": 90.0, "gamma": 90.0}, "bulk_modulus_at_fixed_shape_and_sites_GPa": 281}, "structures_r2SCAN": {"about": "The atoms are those nearest the guest, in Å from it, with z along the fault's normal.", "cell_ang": [[8.063, -4.655, 0.0], [0.0, 9.311, 0.0], [0.0, 0.0, 24.144]], "at_a_height_of_-1.11_ang": ["Nb 0.000 0.000 0.000", "Rh 1.365 0.788 2.160", "Rh 0.000 -1.577 2.160", "Rh -1.365 0.788 2.160", "Rh 1.342 2.333 -0.041", "Rh 2.691 -0.004 -0.041", "Rh -1.349 -2.329 -0.041", "Rh 1.349 -2.329 -0.041", "Rh -2.691 -0.004 -0.041", "Rh -1.342 2.333 -0.041", "Rh 1.339 0.773 -2.219", "Rh 0.000 -1.546 -2.219", "Rh -1.339 0.773 -2.219", "Rh -2.689 -1.553 2.174", "Rh 2.689 -1.553 2.174", "Rh 0.000 3.105 2.174", "Rh -2.687 -1.551 -2.232", "Rh 2.687 -1.551 -2.232", "Rh 0.000 3.103 -2.232", "Rh 0.000 0.000 4.356", "Rh 1.347 -3.881 2.172", "Rh -2.687 3.107 2.172", "Rh 4.030 2.327 -0.042", "Rh 0.000 -4.653 -0.042", "Rh -4.030 2.327 -0.042", "Rh 2.689 3.101 -2.235", "Rh 4.030 0.778 -2.235", "Rh -1.342 -3.879 -2.235", "Rh 1.342 -3.879 -2.235", "Rh -4.030 0.778 -2.235"], "at_the_reference": ["Nb 0.000 0.000 0.000", "Rh 1.341 2.323 0.000", "Rh 2.683 0.000 0.000", "Rh -1.341 -2.323 0.000", "Rh 1.341 -2.323 0.000", "Rh -2.683 0.000 0.000", "Rh -1.341 2.323 0.000", "Rh 1.344 0.776 -2.199", "Rh -1.344 -0.776 2.199", "Rh 1.344 -0.776 2.199", "Rh 0.000 -1.551 -2.199", "Rh 0.000 1.551 2.199", "Rh -1.344 0.776 -2.199", "Rh 2.688 1.552 2.194", "Rh -2.688 -1.552 -2.194", "Rh 0.000 -3.104 2.194", "Rh 2.688 -1.552 -2.194", "Rh -2.688 1.552 2.194", "Rh 0.000 3.104 -2.194", "Rh 4.032 2.328 0.000", "Rh 0.000 4.655 0.000", "Rh 4.032 -2.328 0.000", "Rh 1.343 0.775 4.392", "Rh -1.343 -0.775 -4.392", "Rh 0.000 -1.550 4.392", "Rh 1.343 -0.775 -4.392", "Rh 2.691 -3.103 2.197", "Rh 1.342 -3.882 -2.197", "Rh -1.342 3.882 2.197", "Rh -2.691 3.103 -2.197"]}, "run_times": ["r²SCAN relaxation of the perfect crystal, in the DFT code (1 atoms): 13 s on 8 vCPUs (AMD EPYC).", "r²SCAN relaxation of a fault, with single points of it and of the perfect crystal, in the DFT code (11 atoms): 267 s on 16 vCPUs (AMD EPYC).", "a search of a guest's sites and forms on the learned potential PET-MAD (132 atoms): 55 s on 16 vCPUs (AMD EPYC).", "r²SCAN runs of the wide cell without a guest, in the DFT code, 2 runs (132 atoms): 109 to 260 s each on 16 vCPUs (AMD EPYC).", "r²SCAN relaxation and single point of a guest at one site, in the DFT code, 5 runs (132 atoms): 1,006 to 2,377 s each on 16 vCPUs (AMD EPYC, Intel Xeon).", "PBEsol search for the perfect crystal's volume, in the DFT code (1 atoms): 7 s on 8 vCPUs (AMD EPYC).", "PBEsol single points on r²SCAN's structures, in the DFT code, 3 runs (132 atoms): 477 to 974 s each on 16 vCPUs (AMD EPYC).", "RPBE search for the perfect crystal's volume, in the DFT code (1 atoms): 8 s on 8 vCPUs (AMD EPYC).", "RPBE single points on r²SCAN's structures, in the DFT code, 3 runs (132 atoms): 445 to 979 s each on 16 vCPUs (AMD EPYC)."]}